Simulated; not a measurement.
{"formula": "ScNb5Mo6", "space_group": "Immm", "property": "Bader charges", "method": {"name": "r²SCAN, with Bader's analysis of the density", "program": "our DFT code", "known_error": "In our tests on over 100 crystals, our DFT code's and VASP's mean charges of an element differed by 0.01 e in the median, and by about 0.3 e at most, in perchlorates, where our DFT code's match a calculation with all the electrons."}, "notes": ["Sites are numbered by element in the order of the structure's list, and are given only where an element's atoms differ by 0.05 e or more.", "A Bader charge is not an oxidation state: in a salt it's usually smaller, and in an alloy it also counts how the atoms share the space.", "Our own script averages the atoms' charges, and gives any maximum of the density on a bond between two like atoms of a non-metal or metalloid to those atoms.", "Electrons between the atoms, as in an electride, count as an atom's unless the density has a maximum there."], "structure": {"cell": {"a": 4.569, "b": 6.47, "c": 13.694}, "sites": [["Sc", "2a", 0, 0, 0], ["Nb", "2d", 0.5, 0, 0.5], ["Nb", "4i", 0, 0, 0.3327], ["Nb", "4j", 0.5, 0, 0.1648], ["Mo", "4h", 0, 0.2408, 0.5], ["Mo", "8l", 0, 0.254, 0.1697]], "relaxed_in": "r²SCAN", "starting_structure": "a calculated one from the Alexandria database"}, "values": {"mean_charges_e": {"Sc": 1.36, "Nb": 0.51, "Mo": -0.65}, "charges_of_unlike_sites_e": {"Nb1": 0.49, "Nb2": 0.57, "Nb3": 0.47, "Mo1": -0.71, "Mo2": -0.62}, "mean_basin_volumes_Å3": {"Sc": 10.2, "Nb": 15.5, "Mo": 19.1}}, "ground_state": {"method": "r²SCAN", "program": "our DFT code", "energy_above_hull_meV_per_atom": 92, "magnetic_order": "none"}, "run_times": {"this_property": ["Our DFT code, r²SCAN single point with Bader charges (12 atoms, 480 k-points): 9 s on 16 vCPUs (AMD EPYC)."]}}